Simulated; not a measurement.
{"formula": "Ba2ThS4", "space_group": "Pbam", "property": "Bader charges", "method": {"name": "r²SCAN+rVV10, with Bader's analysis of the density", "program": "our DFT code", "known_error": "In our tests on over 100 crystals, our DFT code's and VASP's mean charges of an element differed by 0.01 e in the median, and by about 0.3 e at most, in perchlorates, where our DFT code's match a calculation with all the electrons."}, "notes": ["A Bader charge is not an oxidation state: in a salt it's usually smaller, and in an alloy it also counts how the atoms share the space.", "Our own script averages the atoms' charges, and gives any maximum of the density on a bond between two like atoms of a non-metal or metalloid to those atoms.", "The values leave out spin–orbit coupling.", "The remaining notes are on the crystal's structure and ground state.", "The gap in r²SCAN+rVV10 is typically 20 to 30% too narrow, by our tests."], "values": {"mean_charges_e": {"Ba": 1.48, "Th": 2.39, "S": -1.34}, "mean_basin_volumes_Å3": {"Ba": 27.3, "Th": 21.4, "S": 33.6}}, "structure": {"cell": {"a": 7.735, "b": 12.55, "c": 4.379}, "sites": [["Ba", "4g", 0.0788, 0.3186, 0], ["Th", "2b", 0, 0, 0.5], ["S", "4g", 0.2219, 0.0494, 0], ["S", "4h", 0.1364, 0.7992, 0.5]], "relaxed_in": "r²SCAN+rVV10", "starting_structure": "a calculated one from the Alexandria database"}, "ground_state": {"method": "r²SCAN+rVV10", "program": "our DFT code", "energy_above_hull_meV_per_atom": 14, "magnetic_order": "none"}, "run_times": {"this_property": ["Our DFT code, r²SCAN+rVV10 single point with Bader charges (14 atoms, 135 k-points): 20 s on 16 vCPUs (Intel Xeon)."]}}